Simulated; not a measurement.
{"formula": "BiFeIrO6", "space_group": "P-31c", "property": "plasma frequency and Fermi velocity", "method": {"name": "r²SCAN+U (U = 2.5 eV on Fe)", "program": "The DFT code and BoltzTraP2 26.3.1", "known_error": "In our tests on 28 metals, its plasma frequencies missed the measured ones by 13% in the median and were mostly too high, most of all in the magnets Fe and FeSn, at 1.7 and 2.6 times the measured."}, "notes": ["BoltzTraP2 interpolated the bands from 534 irreducible k-points. The sums over the Fermi surface are at 300 K, without spin–orbit coupling. The plasma frequency is Drude's, unscreened. All electrons are taken to have one mean free path λ, which isn't calculated. Correlations that make electrons heavier are left out.", "These figures depend on the U, and this method can leave a real Mott insulator metallic.", "These are the figures of the magnetic order that is given, and can change much with that order.", "The remaining notes are on the crystal's structure and ground state.", "The magnetic orders were compared without spin–orbit coupling, which is strong on Ir, and can change which is lowest.", "r²SCAN+U can choose the wrong magnetic order, or give one to a crystal that really has none."], "caution": "Some of these results are doubtful; see the notes after them.", "structure": {"cell": {"a": 5.345, "c": 8.453}, "sites": [["Bi", "2c", "1/3", "2/3", 0.25], ["Fe", "2b", 0, 0, 0], ["Ir", "2d", "2/3", "1/3", 0.25], ["O", "12i", 0.0318, 0.3501, 0.6242]], "relaxed_in": "r²SCAN+U (U = 2.5 eV on Fe)", "starting_structure": "a calculated one from the Alexandria database"}, "values": {"plasma_frequency_eV": 1.39, "rms_fermi_velocity_1e5_m_per_s": 1.88, "resistivity_times_mean_free_path_1e-16_ohm_m2": 53.4, "lowest_plasma_frequency_eV": 0.67, "highest_plasma_frequency_eV": 1.63, "resistivity_times_mean_free_path_along_best_axis_1e-16_ohm_m2": 39.5, "resistivity_times_mean_free_path_along_worst_axis_1e-16_ohm_m2": 180, "spin_polarisation_of_current_percent": -100}, "ground_state": {"method": "r²SCAN+U", "program": "dft", "energy_above_hull_meV_per_atom": 122, "magnetic_order": "ferrimagnetic", "kind_of_order_is_decided_in_this_method": false}, "notes_on_the_results": {"notes": ["The plasma frequency is 1.63 eV in the ab plane and 0.67 along c, with a root mean square of 1.39.", "The resistivity times λ is 39.5 × 10⁻¹⁶ Ω m² in the ab plane and 180 along c, with a harmonic mean of 53.4.", "The mean plasma frequency is 0.04 eV for the majority spin and 1.38 eV for the minority spin, which add in squares. In these sums the two spins have 0.00 and 0.24 states per eV and atom. With one relaxation time, the current's spin polarisation is 100%, in favour of the minority spin.", "In this method it has few carriers, whose number rests on a slight overlap of the bands, so these figures are only rough.", "The remaining notes are on the crystal's structure and ground state.", "The magnetic order is undecided, since the lowest states are too close to rank with confidence.", "The Ir ions lie on a symmetry axis and, by a rough count from the net moment, may have their d level partly filled. Uniform strains that split it led to no clearly lower state, but no run started from a Jahn–Teller distortion that alternates from ion to ion. So r²SCAN+U could have missed a gap that needs such a distortion, or an order of the orbitals or charges.", "The crystal comes out as a metal with its U, which suits insulators: a U favours moments, and an order of charges or orbitals that would open a gap can be missed.", "Spin–orbit coupling takes the ground state's density of states at the Fermi level from 0.25 to 0.36 per eV per atom."]}, "run_times": {"this_property": ["r²SCAN+U single point with band energies, 5 runs (18 atoms, 486 k-points, spin-polarised): from 33 s (bands at 68 k-points) to 62 s (bands at 320 k-points) on 16 vCPUs (AMD EPYC), summing to 4.3 min.", "BoltzTraP2, band interpolation and Boltzmann transport, 3 runs (18 atoms, 9 bands): from 4 s (68 irreducible k-points) to 7 s (534 irreducible k-points) on 4 vCPUs (AMD EPYC), summing to 16 s.", "Together these used 69 vCPU-minutes."]}}